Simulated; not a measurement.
{"formula": "Ti4W2In3C3", "space_group": "C2/c", "property": "relaxed structure and formation energy", "method": {"name": "r²SCAN", "program": "dft", "known_error": "On alloys and other crystals with few anions or none in our tests, it missed measured formation enthalpies by 0.05 eV per atom and volumes by 1.5% on average. Its competing phases and elements may have used any of our builds. Put on one zero, their energies agreed within 0.13 meV per atom in nine of ten, but about one magnetic run in fifty ended in another state."}, "notes": ["A learned potential took the relaxation's first steps, and DFT finished it. No distortion of lower symmetry was looked for, except any that an order of spins or orbitals brings, so the crystal may be unstable against one.", "The values with spin–orbit coupling rest on a further run, with no atom moved. All the others leave it out.", "The hull is built from a list of measured and predicted phases of these elements, in the same method. Most of those were relaxed by a learned potential and then loosely by DFT, which in a few left the potential's cell as it was.", "In our tests the cohesive energies of 22 transition metals missed by 0.4 eV per atom on average, and a compound carries its elements' errors in proportion.", "The states at the Fermi level are averaged over about 0.1 eV.", "A label such as Ti1 counts that element's sites, in the structure's order.", "The formation energy is relative to ω-Ti (lower in r²SCAN than its usual form), bcc W, tetragonal In and graphite.", "Our list of phases has no other structure of this formula, so none was compared."], "values": {"formation_energy_eV_per_atom": -0.548, "energy_above_hull_meV_per_atom": 60, "cohesive_energy_eV_per_atom": 5.94, "band_gap_eV": 0.0, "states_at_fermi_level_per_eV_per_atom": 0.37, "unenhanced_sommerfeld_coefficient_mJ_per_K2_per_mol_of_atoms": 0.88, "density_g_per_cm3": 8.88, "volume_Å3_per_atom": 14.65, "magnetic_order": "none", "formation_energy_with_spin_orbit_eV_per_atom": -0.544, "band_gap_with_spin_orbit_eV": 0.0, "states_at_fermi_level_with_spin_orbit_per_eV_per_atom": 0.39, "dimensions_of_bonding": 3, "is_polar": false, "nearest_neighbours_Å": {"W–C": 2.06, "Ti–C": 2.11, "Ti–In": 2.96}, "neighbours": {"Ti1 and Ti2": "3 C at 2.11 to 2.16 Å, 4 W at 2.88 to 3.15 Å, 5 Ti at 2.92 to 3.15 Å and 3 In at 2.96 to 2.98 Å", "W": "3 C (1 at 2.06 and 2 at 2.11 Å), 1 W at 2.87 Å, 8 Ti at 2.88 to 3.15 Å and 3 In (1 at 2.98, 1 at 3.00 and 1 at 3.01 Å)", "In1 and In2": "4 Ti at 2.96 to 2.98 Å, 2 W at 2.98 to 3.01 Å and 6 In at 3.02 to 3.14 Å [anticuboctahedron]", "C1": "2 W at 2.06 Å and 4 Ti (2 at 2.15 and 2 at 2.16 Å) [CW₂Ti₄ octahedron, angles 86 to 94°]", "C2": "2 W at 2.11 Å and 4 Ti (1 at 2.11, 1 at 2.12 and 2 at 2.14 Å) [CW₂Ti₄ octahedron, angles 85 to 96°]"}, "lowest_mixture_of_other_formulas": [{"formula": "Ti3InC2", "space_group": "P6_3/mmc", "share_of_atoms": 0.562, "formation_energy_eV_per_atom": -0.887, "structure_is_by_analogy": true}, {"formula": "In", "share_of_atoms": 0.156}, {"formula": "W", "share_of_atoms": 0.156}, {"formula": "Ti5WC6", "space_group": "C2/m", "share_of_atoms": 0.125, "formation_energy_eV_per_atom": -0.87, "structure_is_from": "Alexandria"}], "energy_above_that_mixture_meV_per_atom": 60}, "structure": {"cell": {"a": 9.287, "b": 5.375, "c": 14.423, "beta": 102.39}, "sites": [["Ti", "8f", 0.1104, 0.0788, 0.0829], ["Ti", "8f", 0.2203, 0.087, 0.4171], ["W", "8f", 0.0612, 0.4133, 0.9227], ["In", "4e", 0, 0.908, 0.25], ["In", "8f", 0.1624, 0.4208, 0.249], ["C", "4c", 0.25, 0.25, 0], ["C", "8f", 0.0835, 0.2497, 0.5]], "relaxed_in": "r²SCAN", "before_relaxation": {"source": "a calculated one from the Open Quantum Materials Database", "space_group": "C2/c", "cell": {"a": 9.336, "b": 5.402, "c": 14.464, "beta": 102.45}, "sites": [["Ti", "8f", 0.1104, 0.0778, 0.0826], ["Ti", "8f", 0.2203, 0.0867, 0.4173], ["W", "8f", 0.0615, 0.4134, 0.923], ["In", "4e", 0, 0.9082, 0.25], ["In", "8f", 0.163, 0.4188, 0.2487], ["C", "4c", 0.25, 0.25, 0], ["C", "8f", 0.0831, 0.2503, 0.5]]}}, "notes_on_the_results": {"notes": ["Through its 3 C, each Ti shares edges with 2 Ti and 1 W, and corners with 5 Ti (Ti–C–Ti 92 to 180°) and 4 W. Through its 3 C, W shares edges with 2 Ti and 1 W, and corners with 8 Ti and 1 W (W–C–W 180°). That count leaves out In.", "No lower state came from starting with parallel or opposed spins."]}, "run_times": {"relaxation_and_ground_state": ["The learned potential PET-MAD, first guess at the structure, which DFT may not use (24 atoms): 14 s on 4 vCPUs (Intel Xeon).", "r²SCAN single point, 13 runs: from 6 s (24 atoms, 96 k-points, light settings) to 50 s (48 atoms, 48 k-points, spin-polarised, light settings) on 16 vCPUs, summing to 3.8 min.", "r²SCAN relaxation (24 atoms, 120 k-points, 5 steps): 12 s on 16 vCPUs (AMD EPYC).", "r²SCAN single point with band energies (24 atoms, 144 k-points, bands at 164 k-points): 64 s on 16 vCPUs (Intel Xeon).", "r²SCAN single point with density of states (24 atoms, 60 k-points, 480-point k-mesh for the density of states): 14 s on 16 vCPUs (AMD EPYC).", "r²SCAN+SOC single point with density of states (24 atoms, 60 k-points, 480-point k-mesh for the density of states): 70 s on 16 vCPUs (AMD EPYC).", "Together these used 1.7 vCPU-hours."]}}